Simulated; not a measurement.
{"formula": "AgCu3V4O12", "space_group": "Im-3", "property": "shifts of the vibrations at Γ with pressure", "method": {"name": "harmonic modes at Γ, from force constants by displacements in r²SCAN, in cells with 2% less and more volume, with the shape and atoms relaxed, in the same magnetic order", "program": "The DFT code, with our own scripts for the modes and their slopes", "known_error": "In our only test on a metal, Sb, the slope was nearly twice the measured one, while in 14 insulators without moments, half of 62 measured slopes, all under 10 cm⁻¹ per GPa, were met within 0.4."}, "notes": ["A Grüneisen parameter is −d ln ν/d ln V, and a slope is that times the frequency over the bulk modulus, both at zero pressure and 0 K.", "A line whose frequency is imaginary or zero is given no shift.", "Under 50 cm⁻¹ neither a Grüneisen parameter nor a slope counts as a value, since a small error in the forces can change them much.", "In our tests, two codes' Grüneisen parameters differed by up to 0.15 for lines above 170 cm⁻¹, and mostly by up to 0.4 for those from 90 to 150, and none under 90 was compared. For a line near 90 cm⁻¹ that pressure softens fast, they were −5.9 and −4.4.", "A negative frequency is an imaginary one.", "The k-points can move a metal's low modes far: in our tests a denser mesh raised one by half in one metal, and made a large imaginary one real in another.", "The remaining notes are on the crystal's structure and ground state.", "The measured crystal that matches it was made under high pressure, and may be only metastable at normal pressure.", "r²SCAN binds monovalent Cu in oxides too weakly against divalent Cu and the metal, by about 0.1 eV for each Cu atom in our test against measurement. So it makes Cu₂O unstable against CuO and Cu, though the real one is stable.", "Without a U, r²SCAN can turn an insulating oxide or halide with moments into a metal.", "r²SCAN can give a metal moments that are too large, or that the real one lacks, and can choose the wrong order."], "caution": "Some of these results are doubtful; see the notes after them.", "structure": {"cell": {"a": 7.252}, "sites": [["Ag", "2a", 0, 0, 0], ["Cu", "6b", 0, 0.5, 0.5], ["V", "8c", 0.25, 0.25, 0.25], ["O", "24g", 0, 0.1875, 0.3053]], "relaxed_in": "r²SCAN", "starting_structure": "a measured one from the Crystallography Open Database"}, "values": {"highest_mode_slope_cm-1_per_GPa": null, "highest_mode_gruneisen_parameter": null, "least_gruneisen_parameter_of_modes_from_50_cm-1": null, "modes": [{"frequency_cm-1": -131, "symmetry": "Au", "allowed_in": "neither Raman nor infrared", "gruneisen_parameter": null, "slope_cm-1_per_GPa": null, "kinetic_energy_and_motion": "V 95%; stretches V–O"}, {"frequency_cm-1": -80, "symmetry": "Tu", "allowed_in": "infrared", "gruneisen_parameter": null, "slope_cm-1_per_GPa": null, "kinetic_energy_and_motion": "V 57%, O 36%; stretches V–O"}, {"frequency_cm-1": 7, "symmetry": "Eu", "allowed_in": "neither Raman nor infrared", "gruneisen_parameter": null, "slope_cm-1_per_GPa": null, "kinetic_energy_and_motion": "V 99%; stretches V–O"}, {"frequency_cm-1": 105, "symmetry": "Tu", "allowed_in": "infrared", "gruneisen_parameter": null, "slope_cm-1_per_GPa": null, "kinetic_energy_and_motion": "Ag 78%"}, {"frequency_cm-1": 143, "symmetry": "Tu", "allowed_in": "infrared", "gruneisen_parameter": null, "slope_cm-1_per_GPa": null, "kinetic_energy_and_motion": "Cu 83%"}, {"frequency_cm-1": 173, "symmetry": "Tu", "allowed_in": "infrared", "gruneisen_parameter": null, "slope_cm-1_per_GPa": null, "kinetic_energy_and_motion": "Cu 76%, O 15%"}, {"frequency_cm-1": 240, "symmetry": "Tu", "allowed_in": "infrared", "gruneisen_parameter": null, "slope_cm-1_per_GPa": null, "kinetic_energy_and_motion": "Cu 45%, O 43%"}, {"frequency_cm-1": 279, "symmetry": "Eg", "allowed_in": "Raman", "gruneisen_parameter": null, "slope_cm-1_per_GPa": null, "kinetic_energy_and_motion": "O 100%"}, {"frequency_cm-1": 297, "symmetry": "Tg", "allowed_in": "Raman", "gruneisen_parameter": null, "slope_cm-1_per_GPa": null, "kinetic_energy_and_motion": "O 100%"}, {"frequency_cm-1": 313, "symmetry": "Tu", "allowed_in": "infrared", "gruneisen_parameter": null, "slope_cm-1_per_GPa": null, "kinetic_energy_and_motion": "O 72%, V 18%"}, {"frequency_cm-1": 335, "symmetry": "Au", "allowed_in": "neither Raman nor infrared", "gruneisen_parameter": null, "slope_cm-1_per_GPa": null, "kinetic_energy_and_motion": "O 95%; stretches V–O"}, {"frequency_cm-1": 362, "symmetry": "Tu", "allowed_in": "infrared", "gruneisen_parameter": null, "slope_cm-1_per_GPa": null, "kinetic_energy_and_motion": "V 53%, O 30%, Cu 15%"}, {"frequency_cm-1": 396, "symmetry": "Tg", "allowed_in": "Raman", "gruneisen_parameter": null, "slope_cm-1_per_GPa": null, "kinetic_energy_and_motion": "O 100%; stretches Cu–O"}, {"frequency_cm-1": 412, "symmetry": "Eu", "allowed_in": "neither Raman nor infrared", "gruneisen_parameter": null, "slope_cm-1_per_GPa": null, "kinetic_energy_and_motion": "O 99%; stretches V–O"}, {"frequency_cm-1": 417, "symmetry": "Tu", "allowed_in": "infrared", "gruneisen_parameter": null, "slope_cm-1_per_GPa": null, "kinetic_energy_and_motion": "V 50%, O 34%, Cu 16%"}, {"frequency_cm-1": 426, "symmetry": "Ag", "allowed_in": "Raman", "gruneisen_parameter": null, "slope_cm-1_per_GPa": null, "kinetic_energy_and_motion": "O 100%"}, {"frequency_cm-1": 449, "symmetry": "Tg", "allowed_in": "Raman", "gruneisen_parameter": null, "slope_cm-1_per_GPa": null, "kinetic_energy_and_motion": "O 100%; stretches V–O"}, {"frequency_cm-1": 459, "symmetry": "Tu", "allowed_in": "infrared", "gruneisen_parameter": null, "slope_cm-1_per_GPa": null, "kinetic_energy_and_motion": "O 73%, V 27%"}, {"frequency_cm-1": 471, "symmetry": "Ag", "allowed_in": "Raman", "gruneisen_parameter": null, "slope_cm-1_per_GPa": null, "kinetic_energy_and_motion": "O 100%"}, {"frequency_cm-1": 487, "symmetry": "Tu", "allowed_in": "infrared", "gruneisen_parameter": null, "slope_cm-1_per_GPa": null, "kinetic_energy_and_motion": "O 73%, V 24%; stretches Cu–O"}, {"frequency_cm-1": 523, "symmetry": "Eg", "allowed_in": "Raman", "gruneisen_parameter": null, "slope_cm-1_per_GPa": null, "kinetic_energy_and_motion": "O 100%; stretches Cu–O"}, {"frequency_cm-1": 537, "symmetry": "Tu", "allowed_in": "infrared", "gruneisen_parameter": null, "slope_cm-1_per_GPa": null, "kinetic_energy_and_motion": "O 90%; stretches Cu–O and V–O"}, {"frequency_cm-1": 577, "symmetry": "Tg", "allowed_in": "Raman", "gruneisen_parameter": null, "slope_cm-1_per_GPa": null, "kinetic_energy_and_motion": "O 100%; stretches V–O"}], "bulk_modulus_GPa": 241}, "ground_state": {"method": "r²SCAN", "program": "dft", "energy_above_hull_meV_per_atom": 63, "magnetic_order": "ferrimagnetic"}, "notes_on_the_results": {"notes": ["In frozen waves, with the same functional and other k-points, the mode nearest to the one at 7 cm⁻¹ lies at 12i, so that frequency is doubtful.", "The line at 7 cm⁻¹ would turn imaginary within the range of volume, so its slope holds only close to the relaxed crystal.", "If it's really a metal, free electrons largely hide the infrared lines.", "An imaginary frequency means that in r²SCAN the crystal would distort along that vibration. Moving the atoms along the vibration at 131i cm⁻¹ would lower the space group to I23.", "No shift counts as a value, since the structure is unstable as calculated.", "Its harmonic spectrum, by frozen waves, has a mode of 132i cm⁻¹ at Γ, so the crystal may distort at 0 K, and all of this is for the undistorted structure. r²SCAN can invent an imaginary mode in a magnetic metal: in our test it gave a stable ferromagnet (hcp Co) a large one, in two programs."]}, "run_times": {"this_property": ["r²SCAN relaxation in a fixed cell, 3 runs (20 atoms, 8×8×8 k-mesh, spin-polarised): from 18 s (1 step) to 24 s (3 steps) on 16 vCPUs (AMD EPYC), summing to 66 s.", "r²SCAN finite-difference Γ-point phonons with their ground state, 3 runs (20 atoms, 8×8×8 k-mesh, spin-polarised): 12 to 13 min each on 16 vCPUs (AMD EPYC), summing to 38 min.", "Together these used 10 vCPU-hours."]}}